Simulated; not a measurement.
{"reaction": "AsH2(SiMe3) → AsH + SiHMe3", "what": "Reductive elimination of H–SiMe3 from (trimethylsilyl)arsine, in the gas", "ligands": {"SiMe3": "trimethylsilyl"}, "about": "Each species is calculated as one uncharged molecule in vacuum, in its lowest form found, whatever its form in a real solid, liquid or vapour. Molecules are chosen to fill series, and some have never been made.", "series": ["Reductive elimination of H–SiMe3 from MH2(SiMe3), in the gas", "Reductive elimination of H–X from AsH2X, in the gas"], "method": {"program": "The DFT code, in Gaussian basis sets, with all electrons and scalar relativity (X2C).", "structures": "Shapes, conformers and spins were searched with the learned potential OrbMol-v2. The lowest few of each spin were then relaxed in PBE0-D3(BJ), which also gave the harmonic vibrations. That used x2c-TZVPPall on C and H, and the energies' basis on other atoms.", "energies": "Single points on those structures, each with a search for lower electronic states, in x2c-TZVPPall (quadruple zeta from K on) with added diffuse functions, and with no counterpoise correction. Open shells are unrestricted, and so is a singlet where that lowers it. Each species has the spin that is lowest in ωB97M-V, which is the main method. ωB97M(2) is a double hybrid.", "CCSD(T)": "On restricted Hartree–Fock orbitals, in x2c-TZVPPall, plus MP2's change on going to x2c-QZVPPall with added diffuse functions. Hf to Hg instead have cc-pwCVTZ-PP and cc-pwCVQZ-PP, with core potentials. The valence is correlated, with any shells just under it, and the rest is frozen. It isn't extrapolated to a complete basis.", "thermal_terms": "An ideal gas at 1 bar, of rigid rotors with PBE0-D3(BJ)'s unscaled harmonic vibrations. The entropy of modes under about 100 cm⁻¹ is damped by Grimme's formula. Only one conformer counts, so entropies and free energies of floppy molecules are rough. All the methods share these terms, and the spin–orbit shift.", "charges_and_bond_orders": "Intrinsic charges and spin populations come from the DFT code's own form of intrinsic atomic orbitals, and bond orders are Wiberg–Mayer indices in similar orbitals.", "spin_orbit_coupling": "Only degenerate radicals' first-order lowering is counted, from their PBE0 orbitals, or for a free atom from the DFT code's built-in PBE atom."}, "check_against_measurements": "This reaction counts as unchecked, as the check had too few cases like it. On 16 measured enthalpies of reductive elimination (of H2, CH4, SiH4 or a halogen, mostly from groups 13 and 14), ωB97M-V is off by a mean of 11 kJ/mol (3.7%), and passes the marks that were set beforehand.", "check_of_the_search": "Of 139 random reactions that were searched again, with 2.5 times the effort and other random starts, 0 of 263 species and 2 of 32 saddles came out over 4 kJ/mol lower. The largest fall in a barrier was 41 kJ/mol (13%). The reaction enthalpies moved by a mean of 0.1 kJ/mol (0.04%). That leaves out 1 whose repeat hadn't ended.", "products_less_reactants": {"enthalpy_at_298_K_kJ_per_mol": {"ωB97M-V": 180.2, "PBE0-D3(BJ)": 193.5, "r²SCAN-D4": 187.3, "ωB97M(2)": 188.2, "CCSD(T)": 181.9}, "agreement": "The 5 values agree on its sign. They span 13 kJ/mol, or 7% of ωB97M-V's.", "its_parts_kJ_per_mol": {"ωB97M-V electronic energy": 186.6, "spin–orbit shift": -0.7, "PBE0-D3(BJ) zero-point energy": -8.1, "heating to 298 K": 2.5}, "PBE0-D3(BJ)_entropy_at_298_K_J_per_mol_K": 135, "ωB97M-V_Gibbs_energy_at_1_bar_kJ_per_mol": {"298 K": 140, "500 K": 112, "700 K": 85}, "D3(BJ)_dispersion's_part_of_PBE0's_value_kJ_per_mol": 11.6}, "barrier": {"path": "One step, in the reactant's spin, in which a hydrogen moves from the centre to the ligand, which leaves. No other mechanism was searched, and one may be faster. No saddle in the product's spin was searched, nor the crossing to it, so the real rate may be higher or lower by powers of ten.", "no_result": "The learned potential OrbMol-v2 found a saddle point, but neither PBE0-D3(BJ) nor ωB97M-V gave one from it that joins these reactants and products. That doesn't show that there is none."}, "species": [{"species": "AsH2(SiMe3)", "name": "(trimethylsilyl)arsine", "formula": "C3H11AsSi", "spin": "singlet", "starts_relaxed": {"by the learned potential": 24, "by DFT, until clearly higher": 1}, "in_PBE0-D3(BJ)": {"bonds_to_the_centre": [{"ligand": "H", "count": 2, "distances_Å": {"As–H": 1.52}, "bond_order": 0.98, "relaxed_force_constant_N_per_m": 279, "ligand's_intrinsic_charge_e": -0.01}, {"ligand": "SiMe3", "count": 1, "distances_Å": {"As–Si": 2.375}, "bond_order": 0.94, "relaxed_force_constant_N_per_m": 158, "ligand's_intrinsic_charge_e": 0.16}], "angles_degrees": {"H–As–H": [92], "H–As–Si": [92, 93]}, "centre's_charge_e": {"intrinsic": -0.13, "Bader": 0.02}, "dipole_moment_D": 1.49, "highest_filled_level_eV": -6.94, "orbital_gap_eV": 6.55, "zero_point_energy_kJ_per_mol": 332.6, "entropy_at_298_K_J_per_mol_K": 404, "strongest_harmonic_infrared_bands_[cm⁻¹,km/mol]": [[862, 290], [1271, 74], [2182, 77], [2194, 89], [3125, 25]], "atoms_Å": "As 0.000 0.000 0.000; H -0.904 -0.264 1.193; H 1.001 0.757 0.857; C -1.482 3.077 0.914; Si -1.162 1.989 -0.577; C -0.108 2.905 -1.827; C -2.786 1.473 -1.358; H -2.019 3.983 0.619; H -2.084 2.553 1.659; H -0.546 3.377 1.388; H -0.615 3.813 -2.161; H 0.852 3.197 -1.396; H 0.091 2.287 -2.705; H -2.620 0.837 -2.230; H -3.406 0.919 -0.650; H -3.349 2.351 -1.683"}}, {"species": "AsH", "name": "arsenic monohydride", "formula": "HAs", "spin": "triplet", "⟨S²⟩_in_ωB97M-V": 2.004, "spins_tried": ["singlet", "triplet"], "starts_relaxed": {"by the learned potential": 18, "by DFT, until clearly higher": 2}, "in_PBE0-D3(BJ)": {"bonds_to_the_centre": [{"ligand": "H", "count": 1, "distances_Å": {"As–H": 1.528}, "bond_order": 1.0, "relaxed_force_constant_N_per_m": 274, "ligand's_intrinsic_charge_e": -0.01}], "centre's_charge_e": {"intrinsic": 0.01, "Bader": 0.28}, "centre's_intrinsic_spin_population": 2.05, "dipole_moment_D": 0.14, "highest_filled_level_eV": -6.99, "orbital_gap_eV": 4.14, "zero_point_energy_kJ_per_mol": 12.9, "entropy_at_298_K_J_per_mol_K": 208, "strongest_harmonic_infrared_bands_[cm⁻¹,km/mol]": [[2162, 119]], "atoms_Å": "As 0.000 0.000 0.000; H -1.428 -0.419 0.349"}}, {"species": "SiHMe3", "name": "trimethylsilane", "formula": "C3H10Si", "smiles": "C[SiH](C)C", "spin": "singlet"}], "run_times": ["search over shapes, conformers and spins, with the learned potential OrbMol-v2, 3 runs (2 to 16 atoms): 13 to 95 s each on 4 vCPUs (AMD EPYC).", "PBE0-D3(BJ) relaxations and vibrations, in the DFT code (16 atoms): 98 s on 8 vCPUs (AMD EPYC).", "single points in four functionals, with PBE0's charges and bond orders, in the DFT code (16 atoms): 54 s on 8 vCPUs (AMD EPYC).", "PBE0-D3(BJ) relaxations and vibrations, in the DFT code, 2 runs (2 to 14 atoms): 11 to 22 s each on 4 vCPUs (AMD EPYC).", "single points in four functionals, with PBE0's charges and bond orders, in the DFT code, 2 runs (2 to 14 atoms): 10 to 44 s each on 4 vCPUs (AMD EPYC).", "CCSD(T) in a triple-zeta basis, and MP2 in a quadruple-zeta one, in the DFT code, 2 runs (14 to 16 atoms): 29 to 123 s each on 16 vCPUs (AMD EPYC, Intel Xeon).", "CCSD(T) in a triple-zeta basis, and MP2 in a quadruple-zeta one, in the DFT code (2 atoms): 4 s on 4 vCPUs (AMD EPYC).", "search for the saddle point, with the learned potential OrbMol-v2 (16 atoms): 149 s on 4 vCPUs (AMD EPYC).", "PBE0-D3(BJ) saddle search and vibrations, in the DFT code (16 atoms): 184 s on 8 vCPUs (AMD EPYC).", "ωB97M-V saddle search, relaxations and vibrations, in the DFT code (16 atoms): 647 s on 8 vCPUs (AMD EPYC)."]}